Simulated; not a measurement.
{"formula": "BeSiN2", "space_group": "Pna2_1", "property": "the thermal expansion, the Grüneisen parameter, and the volume and bulk modulus when warm", "method": {"name": "quasi-harmonic phonons, starting from the crystal as relaxed in r²SCAN", "program": "The DFT code; the learned potential PET-OMAD; the learned potential PET-MAD; the learned potential PET-OMat", "settings": {"functional": "r2SCAN", "axes": false}, "run_in": "r²SCAN", "by_quantity": ["bulk modulus: r²SCAN, Reuss's bound at 300 K", "Grüneisen parameter: r²SCAN, quasi-harmonic to first order, at 300 K", "heat capacity: r²SCAN, quasi-harmonic to first order, at constant pressure, with the electrons' part, if any, at 300 K", "linear thermal expansion: r²SCAN, quasi-harmonic to first order, at 300 K; a mean over directions", "mean linear thermal expansion: r²SCAN, quasi-harmonic to first order; a mean over directions"], "in_general": "Phonons at a few wavevectors are calculated with the crystal pulled and pushed, after relaxing it in the chosen functional. Grüneisen's relation gives the expansion, at the volume of 0 K. Further anharmonicity and magnetic disorder are left out. For 50 simple crystals at 300 K, PBEsol and r²SCAN were typically 5–10% off measurement, and one time in ten a quarter off (Adachi, 2009; Corruccini and Gniewek, 1961; others). The DFT code gives the forces and stresses. Our own scripts take the compliance and the phonons by finite differences, and sum over the modes. Learned potentials, on structures that they relaxed, usually guide the choice of wavevectors and swelling.", "caveats": ["Learned potentials only chose its wavevectors and screened its stability.", "This first-order formula was chosen here over the full quasi-harmonic one because it matched measured expansions better, and this crystal may have been among those compared."]}, "caution": "Some of these results are doubtful; see the notes after them.", "structure": {"cell": {"a": 4.971, "b": 5.741, "c": 4.673}, "sites": [["Be", "4a", 0.083, 0.1253, 0], ["Si", "4a", 0.0851, 0.6251, -0.0003], ["N", "4a", 0.0847, 0.1281, 0.3795], ["N", "4a", 0.0791, 0.6221, 0.374]], "relaxed_in": "r²SCAN", "starting_structure": "a measured one from the Crystallography Open Database"}, "values": {"mean_linear_thermal_expansion_at_300_K_by_r²SCAN_in_10⁻⁶/K": 3.5, "mean_linear_thermal_expansion_from_300_to_1000_K_by_r²SCAN_in_10⁻⁶/K": 5.9, "mean_Grüneisen_parameter_at_300_K_by_r²SCAN": 0.95, "thermal_pressure_coefficient_at_300_K_by_r²SCAN_in_MPa/K": 2.39, "Reuss_bulk_modulus_at_300_K_by_r²SCAN_in_GPa": "227.3 (and 235.7 at 0 K without vibrations)", "heat_capacity_at_constant_pressure_at_300_K_by_r²SCAN_in_J/(K·mol_of_atoms)": 12.8, "volume_at_300_K_with_vibrations_by_r²SCAN_in_Å³_per_atom": "8.43 (and 8.33 without them)", "mean_linear_thermal_expansion_at_300_K_in_the_full_quasi-harmonic_approximation_by_r²SCAN_in_10⁻⁶/K": 3.5, "share_of_the_positive_part_of_the_expansion_at_300_K_that_modes_with_a_negative_Grüneisen_parameter_cancel_by_r²SCAN_in_%": 0}, "notes_on_the_results": {"notes": ["Thermal expansion, quasi-harmonic to first order, in the DFT code with r²SCAN. The phonons are frozen waves at one special wavevector, in a supercell of 32 atoms, with the crystal pulled and pushed by up to 0.8%. The wavevectors were chosen by the learned potentials PET-OMAD and PET-MAD, which give 3.2 and 3.9 × 10⁻⁶/K for the mean coefficient, on structures that the potentials relaxed and DFT didn't. In our tests such a set typically missed a denser one's mean coefficient by 1%, and one time in ten by 4%.", "At 300 K the mean linear coefficient is 3.5 × 10⁻⁶/K. The mean coefficient is 0.2 at 100 K, 1.7 at 200 K, 4.7 at 400 K, 5.5 at 500 K, 6.3 at 700 K, 6.9 at 1000 K and 7.1 at 1300 K, and averages 5.9 from 300 to 1000 K. The modes and the stiffness are kept as at 0 K, so a real crystal's coefficient usually rises further when hot.", "At 300 K the coefficient is the mean Grüneisen parameter, 0.95, times the heat capacity, 2.51 J/(K cm³), over three times the bulk modulus, 228.1 GPa by Reuss's bound, all at the volume that zero-point motion gives at 0 K. The first two multiply to the thermal pressure coefficient, by which the pressure rises at fixed volume: 2.39 MPa/K. The full quasi-harmonic approximation, which lets the crystal soften as it swells and here, as a simplification, takes each frequency as a straight line in the strain, gives 3.5 × 10⁻⁶/K, and in insulators tends to overshoot.", "The lowest third of the modes, at 390 cm⁻¹ on average and with 41% of their kinetic energy on N, have a Grüneisen parameter of 0.56, and add 1.0 × 10⁻⁶/K to the mean coefficient. For the middle third (628 cm⁻¹, 49% on Be) those are 1.47 and 1.7, and for the highest (859 cm⁻¹, 73% on N) 1.07 and 0.7. In our test, a finer set of wavevectors typically moved such a parameter by under 0.1, but by up to 0.4, and a frequency by up to 6%. No mode at these wavevectors has a negative Grüneisen parameter.", "Zero-point motion changes the static crystal's volume by +1.06%, and warming to 300 K by a further +0.11%, which makes 8.43 Å³ per atom. That takes the bulk modulus from the static crystal's 235.7 GPa to 227.3. The heat capacity at 300 K is 12.8 J/(K·mol of atoms) at constant volume, and 12.8 at constant pressure.", "The calculated modes' frequencies follow, in cm⁻¹ at the volume of 0 K, with each one's Grüneisen parameter under an even pressure in brackets. At q = (1/2, 1/2, 0): 2 × 266 (0.45), 2 × 274 (0.61), 2 × 338 (0.30), 2 × 358 (0.46), 2 × 419 (1.00), 2 × 442 (0.42), 2 × 505 (0.54), 2 × 520 (0.81), 2 × 572 (0.55), 2 × 579 (0.59), 2 × 614 (2.38), 2 × 618 (2.14), 2 × 641 (1.70), 2 × 650 (1.72), 2 × 665 (1.43), 2 × 688 (1.44), 2 × 735 (1.38), 2 × 760 (1.15), 2 × 797 (1.16), 2 × 826 (0.91), 2 × 882 (0.98), 2 × 894 (1.04), 2 × 970 (0.84), 2 × 1012 (0.84). Here q is in the reciprocal axes of the conventional cell.", "In DFT the crystal is stable at the wavevectors that were calculated, near the volume that zero-point motion gives it, and hasn't been tested elsewhere. It is stable throughout the zone in the learned potentials PET-OMAD, PET-MAD and PET-OMat, on structures that the potentials relaxed and DFT didn't. Left out are defects, melting and other changes of phase, and any anharmonicity beyond the modes' shift with strain."], "on_the_method": {"caveats": ["The wavevectors were chosen by the learned potentials PET-OMAD and PET-MAD, which give 3.2 and 3.9 × 10⁻⁶/K for the mean coefficient, on structures that the potentials relaxed and DFT didn't. In our tests such a set typically missed a denser one's mean coefficient by 1%, and one time in ten by 4%.", "For the middle third (628 cm⁻¹, 49% on Be) those are 1.47 and 1.7, and for the highest (859 cm⁻¹, 73% on N) 1.07 and 0.7. In our test, a finer set of wavevectors typically moved such a parameter by under 0.1, but by up to 0.4, and a frequency by up to 6%."]}}, "run_times": {"this_calculation": ["The learned potential PET-OMAD, relaxation, and quasi-harmonic phonons in supercells (16-atom unit cell): 2.8 min on 4 vCPUs (AMD EPYC).", "The learned potential PET-MAD, relaxation, and quasi-harmonic phonons in supercells (16-atom unit cell): 3.9 min on 4 vCPUs (AMD EPYC).", "The learned potential PET-OMat, relaxation, and quasi-harmonic phonons in supercells (16-atom unit cell): 2.9 min on 4 vCPUs (AMD EPYC).", "r²SCAN single point, 32 runs (16 atoms, 160 k-points): 7 to 21 s each on 4 vCPUs (AMD EPYC), summing to 5.7 min.", "r²SCAN single point, 24 runs (32 atoms, 36 k-points): 5 to 18 s each on 16 vCPUs, summing to 3.2 min.", "Together these used 1.9 vCPU-hours."]}}